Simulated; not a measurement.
{"formula": "Sc2Cu2Sn", "space_group": "P4/mbm", "property": "relaxed structure and formation energy", "method": {"name": "r²SCAN", "program": "dft", "known_error": "On alloys and other crystals with few anions or none in our tests, it missed measured formation enthalpies by 0.05 eV per atom and volumes by 1.5% on average. Its competing phases and elements may have used any of our builds. Put on one zero, their energies agreed within 0.13 meV per atom in nine of ten, but about one magnetic run in fifty ended in another state."}, "notes": ["A learned potential took the relaxation's first steps, and DFT finished it. No distortion of lower symmetry was looked for, except any that an order of spins or orbitals brings, so the crystal may be unstable against one.", "The values with spin–orbit coupling rest on a further run, with no atom moved. All the others leave it out.", "The hull is built from a list of measured and predicted phases of these elements, in the same method. Most of those were relaxed by a learned potential and then loosely by DFT, which in a few left the potential's cell as it was.", "In our tests the cohesive energies of 22 transition metals missed by 0.4 eV per atom on average, and a compound carries its elements' errors in proportion.", "The states at the Fermi level are averaged over about 0.1 eV.", "The formation energy is relative to hcp Sc (ferromagnetic in r²SCAN, unlike the real metal; the moments lower that metal by about 40 meV per Sc atom), fcc Cu and grey Sn.", "Our list of phases has no other structure of this formula, so none was compared.", "r²SCAN puts grey tin, the reference for Sn, about 0.1 eV per atom too far below white tin, the metal (against the real difference in Mehl et al., arXiv:2010.07168). So a metal's formation energy can be about 0.1 eV too high for each Sn atom, as our fit to measured intermetallics also finds, with a wide scatter. That changes its energy above the hull only where elemental Sn is a competing phase."], "values": {"formation_energy_eV_per_atom": -0.465, "energy_above_hull_meV_per_atom": 25, "cohesive_energy_eV_per_atom": 4.29, "band_gap_eV": 0.0, "states_at_fermi_level_per_eV_per_atom": 0.41, "unenhanced_sommerfeld_coefficient_mJ_per_K2_per_mol_of_atoms": 0.97, "density_g_per_cm3": 6.25, "volume_Å3_per_atom": 17.84, "magnetic_order": "none", "formation_energy_with_spin_orbit_eV_per_atom": -0.465, "band_gap_with_spin_orbit_eV": 0.0, "states_at_fermi_level_with_spin_orbit_per_eV_per_atom": 0.41, "dimensions_of_bonding": 3, "is_polar": false, "nearest_neighbours_Å": {"Cu–Cu": 2.48, "Sc–Cu": 2.73, "Cu–Sn": 2.82}, "neighbours": {"Sc": "6 Cu (4 at 2.73 and 2 at 2.75 Å), 4 Sn at 3.18 Å and 3 Sc (1 at 3.36 and 2 at 3.53 Å)", "Cu": "1 Cu at 2.48 Å, 6 Sc (4 at 2.73 and 2 at 2.75 Å) and 2 Sn at 2.82 Å", "Sn": "4 Cu at 2.82 Å, 8 Sc at 3.18 Å and 2 Sn at 3.53 Å"}, "lowest_mixture_of_other_formulas": [{"formula": "Sc2Cu7", "space_group": "C2/m", "share_of_atoms": 0.45, "formation_energy_eV_per_atom": -0.219, "structure_is_from": "our own calculations"}, {"formula": "Sc5Sn3", "space_group": "P6_3/mcm", "share_of_atoms": 0.4, "formation_energy_eV_per_atom": -0.753, "structure_is_from": "the Materials Project"}, {"formula": "ScCuSn", "space_group": "F-43m", "share_of_atoms": 0.15, "formation_energy_eV_per_atom": -0.607, "structure_is_by_analogy": true}], "energy_above_that_mixture_meV_per_atom": 25}, "structure": {"cell": {"a": 7.109, "c": 3.53}, "sites": [["Sc", "4g", 0.1671, 0.6671, 0], ["Cu", "4h", 0.3767, 0.8767, 0.5], ["Sn", "2b", 0, 0, 0.5]], "relaxed_in": "r²SCAN", "before_relaxation": {"source": "a calculated one from the Open Quantum Materials Database", "space_group": "P4/mbm", "cell": {"a": 7.173, "c": 3.504}, "sites": [["Sc", "4g", 0.1674, 0.6674, 0], ["Cu", "4h", 0.3767, 0.8767, 0.5], ["Sn", "2b", 0, 0, 0.5]]}}, "notes_on_the_results": {"notes": ["The relaxed crystal is itself among the listed phases, one from OQMD.", "No lower state came from starting with parallel spins."]}, "run_times": {"relaxation_and_ground_state": ["The learned potential PET-MAD, first guess at the structure, which DFT may not use (10 atoms): 15 s on 4 vCPUs (AMD EPYC).", "r²SCAN single point, 5 runs (10 atoms): from 8 s (180 k-points, light settings) to 20 s (504 k-points) on 4 vCPUs (AMD EPYC), summing to 71 s.", "r²SCAN relaxation (10 atoms, 216 k-points, 5 steps): 23 s on 4 vCPUs (AMD EPYC).", "r²SCAN single point with band energies (10 atoms, 252 k-points, bands at 148 k-points): 9 s on 16 vCPUs (AMD EPYC).", "r²SCAN single point with density of states (10 atoms, 108 k-points, 864-point k-mesh for the density of states): 16 s on 4 vCPUs (AMD EPYC).", "r²SCAN+SOC single point with density of states (10 atoms, 108 k-points, 864-point k-mesh for the density of states): 20 s on 16 vCPUs (AMD EPYC).", "Together these used 16 vCPU-minutes."]}}